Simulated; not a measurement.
{"formula": "Sc3RhInAl2Ge2", "space_group": "Amm2", "property": "relaxed structure and formation energy", "method": {"name": "r²SCAN", "program": "dft", "known_error": "On alloys and other crystals with few anions or none in our tests, it missed measured formation enthalpies by 0.05 eV per atom and volumes by 1.5% on average. Its competing phases and elements may have used any of our builds. Put on one zero, their energies agreed within 0.13 meV per atom in nine of ten, but about one magnetic run in fifty ended in another state."}, "notes": ["A learned potential took the relaxation's first steps, and DFT finished it. No distortion of lower symmetry was looked for, except any that an order of spins or orbitals brings, so the crystal may be unstable against one.", "The hull is built from a list of measured and predicted phases of these elements, in the same method. Most of those were relaxed by a learned potential and then loosely by DFT, which in a few left the potential's cell as it was.", "In our tests the cohesive energies of 22 transition metals missed by 0.4 eV per atom on average, and a compound carries its elements' errors in proportion.", "The states at the Fermi level are averaged over about 0.1 eV.", "A label such as Sc1 counts that element's sites, in the structure's order.", "Our list of phases has no other structure of this formula, so none was compared."], "structure": {"cell": {"a": 4.085, "b": 11.626, "c": 6.858}, "sites": [["Sc", "2a", 0, 0, 0], ["Sc", "4d", 0, 0.2079, 0.3822], ["Rh", "2a", 0, 0, 0.6126], ["In", "2b", 0.5, 0, 0.347], ["Al", "4e", 0.5, 0.1178, 0.7148], ["Ge", "4e", 0.5, 0.1731, 0.0835]], "relaxed_in": "r²SCAN", "before_relaxation": {"source": "a calculated one from the Open Quantum Materials Database", "space_group": "Amm2", "cell": {"a": 4.094, "b": 11.681, "c": 6.913}, "sites": [["Sc", "2a", 0, 0, 0], ["Sc", "4d", 0, 0.2085, 0.385], ["Rh", "2a", 0, 0, 0.6137], ["In", "2b", 0.5, 0, 0.347], ["Al", "4e", 0.5, 0.1186, 0.7152], ["Ge", "4e", 0.5, 0.1728, 0.0836]]}}, "values": {"formation_energy_eV_per_atom": -0.849, "energy_above_hull_meV_per_atom": 24, "cohesive_energy_eV_per_atom": 4.72, "band_gap_eV": 0.0, "states_at_fermi_level_per_eV_per_atom": 0.33, "unenhanced_sommerfeld_coefficient_mJ_per_K2_per_mol_of_atoms": 0.77, "density_g_per_cm3": 5.63, "volume_Å3_per_atom": 18.09, "magnetic_order": "none", "dimensions_of_bonding": 3, "is_polar": true, "nearest_neighbours_Å": {"Rh–Al": 2.56, "Al–Ge": 2.59, "Sc–Rh": 2.66, "In–Ge": 2.7, "Sc–Ge": 2.83}, "neighbours": {"Sc1": "1 Rh at 2.66 Å, 4 Ge at 2.92 Å, 2 In at 3.14 Å, 4 Al at 3.14 Å and 4 Sc (2 at 3.49 and 2 at 3.57 Å)", "Sc2": "4 Ge (2 at 2.83 and 2 at 2.92 Å), 1 Rh at 2.89 Å, 4 Al (2 at 3.10 and 2 at 3.24 Å), 2 In at 3.17 Å and 4 Sc (1 at 3.49 and 3 at 3.57 Å)", "Rh": "4 Al at 2.56 Å, 3 Sc (1 at 2.66 and 2 at 2.89 Å) and 2 In at 2.74 Å", "In": "2 Ge at 2.70 Å, 2 Rh at 2.74 Å, 2 Al at 2.87 Å and 6 Sc (2 at 3.14 and 4 at 3.17 Å)", "Al": "2 Rh at 2.56 Å, 2 Ge at 2.59 and 2.61 Å, 1 Al at 2.74 Å, 1 In at 2.87 Å and 6 Sc (2 at 3.10, 2 at 3.14 and 2 at 3.24 Å)", "Ge": "2 Al at 2.59 and 2.61 Å, 1 In at 2.70 Å and 6 Sc (2 at 2.83 and 4 at 2.92 Å)"}, "shortest_distances_of_other_pairs_Å": {"Ge–Ge": 3.87}, "lowest_mixture_of_other_formulas": [{"formula": "Sc3RhAl3Ge2", "space_group": "P-62m", "share_of_atoms": 0.5, "formation_energy_eV_per_atom": -0.928, "structure_is_from": "OQMD"}, {"formula": "Sc5Ge4", "space_group": "Pnma", "share_of_atoms": 0.167, "formation_energy_eV_per_atom": -0.927, "structure_is_from": "the Materials Project"}, {"formula": "ScIn3", "space_group": "Pm-3m", "share_of_atoms": 0.148, "formation_energy_eV_per_atom": -0.396, "structure_is_from": "the Materials Project"}, {"formula": "RhAl", "space_group": "Pm-3m", "share_of_atoms": 0.111, "formation_energy_eV_per_atom": -1.167, "structure_is_from": "the Materials Project"}, {"formula": "ScGe", "space_group": "Cmcm", "share_of_atoms": 0.074, "formation_energy_eV_per_atom": -0.895, "structure_is_from": "the Materials Project"}], "energy_above_that_mixture_meV_per_atom": 24}, "notes_on_the_results": {"notes": ["The formation energy is relative to hcp Sc (ferromagnetic in r²SCAN, unlike the real metal; the moments lower that metal by about 40 meV per Sc atom), fcc Rh, tetragonal In, fcc Al and diamond Ge.", "No lower state came from starting with parallel or opposed spins."]}, "run_times": {"relaxation_and_ground_state": ["The learned potential PET-MAD, first guess at the structure, which DFT may not use (9 atoms): 11 s on 4 vCPUs (AMD EPYC).", "r²SCAN single point, 10 runs (9 atoms): from 12 s (180 k-points, light settings) to 56 s (180 k-points, spin-polarised, light settings) on 4 vCPUs (AMD EPYC), summing to 4.8 min.", "r²SCAN single point, 3 runs (18 atoms, spin-polarised, light settings): from 17 s (90 k-points) to 20 s (112 k-points) on 16 vCPUs (AMD EPYC), summing to 55 s.", "r²SCAN relaxation, 2 runs (9 atoms): 10 s (240 k-points, 5 steps) and 15 s (540 k-points, 4 steps) on 16 vCPUs (AMD EPYC).", "r²SCAN single point with band energies (9 atoms, 288 k-points, bands at 246 k-points): 15 s on 16 vCPUs (AMD EPYC).", "Together these used 45 vCPU-minutes."]}}